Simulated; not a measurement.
{"title": "H₂O₂ breaking the Si–Si back bond of (*Si)₂(*SiH)SiH, on Si(100)-(2×1), with one H on each dimer atom (strained by +2%)", "sort": "cleavage of a back bond", "process": "chemical etching, by neutral molecules or atoms in a vacuum, with no ions, light or solvent", "equation": "(*Si)₂(*SiH)SiH + H₂O₂(g) → (*Si)(*SiH)SiH(OH) + *Si(OH)", "notation": "A star marks an atom that is bound to the rest of the solid, a dot a dangling bond, and (g) one molecule or atom in the gas.", "surface": "Si(100)-(2×1), with one H on each dimer atom. The slab was stretched by 2% along both directions of its plane, and its held atoms kept their heights.", "molecules": ["H₂O₂, hydrogen peroxide"], "series": [{"series": "A molecule breaks one of a surface atom's bonds (the proton's relay: none; the surface: Si(100)-(2×1), with one H on each dimer atom; the site: 1; the bond: to *Si (a back bond); the atom's end groups: H; the atom's bonds to the solid: 3; the strain, in %: 2)", "what_changes": "the etchant", "here": "H₂O₂"}, {"series": "A molecule breaks one of a surface atom's bonds (the etchant: H₂O₂; the proton's relay: none; the surface: Si(100)-(2×1), with one H on each dimer atom; the site: 1; the atom's end groups: H; the atom's bonds to the solid: 3; the strain, in %: 2; the kind of bond: one to the solid)", "what_changes": "the bond", "here": "to *Si (a back bond)"}, {"series": "A molecule breaks one of a surface atom's bonds (the etchant: H₂O₂; the proton's relay: none; the surface: Si(100)-(2×1), with one H on each dimer atom; the site: 1; the bond: to *Si (a back bond); the atom's end groups: H; the atom's bonds to the solid: 3)", "what_changes": "the strain, in %", "here": "2"}], "method": {"slab": "The slab was cut from the bulk crystal, with 7 atomic layers and an H-capped back. The lowest 2 layers and their H are held. For this record DFT relaxed all but the 32 held atoms of the slab's 80 (Si₅₆H₂₄), in a periodic cell of 11.09 by 11.09 Å at 90° (1.23 nm²) that is 25 Å high. The cell's sides and the held atoms' places were set beforehand, with our DFT code, another plane-wave PAW code.", "dft": "Plane-wave PAW DFT in VASP 6.6.1, with a cutoff of 500 eV, a 2×2 mesh of k-points shifted from Γ by 0.5 and 0.5 of a step, Gaussian smearing of 0.01 eV and a dipole correction. Each gas is one molecule in a box, at the same cutoff. The PAW datasets are VASP's H_GW, O_GW_new and Si, whose projectors are applied in real space on slabs. Structures were converged on r²SCAN+rVV10's own forces, to 0.03 eV/Å unless a doubt says otherwise, by our optimiser, in which a learned potential only chooses the next point. Each energy is then a single point from a fresh start, with its total moment held at a whole number. Where a closed shell on a slab had orbitals that polarise easily, or a narrow gap, a start with opposed moments was tried too, and a triplet if that won, if the gap was narrow or, in r²SCAN+rVV10, if one atom had filled and empty levels close together. A molecule with a small gap was tried at other total moments. Other methods began from r²SCAN+rVV10's moments, and on a slab kept an open shell's total. The lowest state is given, and that search can miss a lower one. The values in HSE06-D3(BJ), rev-vdW-DF2 and RPBE are such single points on r²SCAN+rVV10's structures, and not those methods' own minima or saddles. RPBE has no dispersion term, so can put a state that dispersion binds, as it does a large adsorbed molecule, far too high. Short launches in RPBE start each run, seed its spins, and print the charges of r²SCAN+rVV10's orbitals, which they then hold still. Their energies and forces, of which VASP can warn, aren't used. HSE06's exact exchange is on VASP's coarser grid (PRECFOCK = Fast), which by an estimate puts about 1% of such cases off by 0.02 to 0.05 eV, or over 10% of a small value.", "search": "Paths were searched with the potential PET-MAD (PET-MAD-S 1.6, learned from r²SCAN without spin), with D3(BJ) added. From 2 choices of reacting atoms it relaxed 80 poses with the bonds half made, tried to climb from 16 of them to saddles, and drove the bonds from 26 other starts, and found 0 paths. A path, or another reaction altogether, may exist. Beside those counts, a second search from 40 new starts, with another learned potential, offered DFT no further path. Paths that begin after some other reaction were refused. That was so for 3 of the first search's tries, so another reaction may come first. Products with no other broken bond were also sought from every side of the bond. In a further try DFT led the etchant to the bond along 1 open line, which PET-MAD had helped to choose. On a line, one of the etchant's atoms was held near points 0.2 Å apart while the rest relaxed roughly, and was then let go. Saddles were sought freely from the humps of any line that ended as asked. Of 1 start, 1 gave the step's new bonds with no other change, and none took the etchant to another atom or bond. On 1 line of the former, the saddle that was found led elsewhere. That gave no whole path that could be used.", "zero_point_terms": "They are harmonic, from the vibrations of 14 atoms at and around the reacting bonds, with all the others held. DFT's are from central differences of 0.03 Å, which soften the turning of an X–H, so that a free H₂'s or HF's reads up to about 200i cm⁻¹. "}, "known_errors": ["Where 17 saddles from the same search were set against experiments, mostly for small molecules on silicon and metals, r²SCAN+rVV10's energy from the gas was off by 0.38 eV on average (70% of their mean size), and too low in 16. Against seven measured activation energies of eliminations from silanes, halodisilanes and germanes in the gas, r²SCAN+rVV10 with zero-point terms was off by 0.18 eV on average (8%), and missed our mark on the changes between like reactions (0.28 eV off, or about 100% of their mean size). On those molecules ωB97M-V (7%) and CCSD(T) (5%) met our marks. The highest step of one atom's removal didn't predict the measured activation energies of eight whole etches of Si and SiO₂, and missed our mark. Three of those, all by halogens or their atoms, had a stage for which no path to a stable product was found, and the other five were off by 0.8 eV on average (about 80%). These checks, and any counts of repeated searches, are from calculations in our DFT code, another code. The quickest 26 of 28 steps that were searched afresh in both codes had the same sort of outcome, though in one a search found only a part of the path. Their r²SCAN+rVV10 barriers and other energies differed by a mean 0.018 eV (under 2%), and by at most 0.05 eV but for two reaction energies (0.13 and 0.28 eV), whose searches probably found different products. The other 2 weren't compared.", "In a random 44 steps with a whole barrier, a harder search from another seed moved that by a mean 0.04 eV (3%), and lowered no highest saddle by over 0.05 eV, but in two it found only a barrier 0.3 or 0.5 eV (5 or 48%) higher. Of eight with a partial or stray path, it lowered one by 1.05 eV (75% of those barriers' mean). Of 11 with no barrier, it gave a saddle in one. ", "Energies are electronic ones, extrapolated to no smearing, with no zero-point, thermal or entropy terms and no spin–orbit coupling. They hold for this slab and coverage, and the slab's size wasn't varied for this case."], "doubts": ["In this step both of the molecule's halves form new bonds. A step in which one atom is taken and the rest escapes as a radical wasn't searched, and may be easier.", "This is the flat monohydride, whereas a wafer that was last cleaned in HF is rougher and richer in H."], "reacting_bonds": {"mechanism_searched": "The reacting Si atom gains OH, and the Si atom from which it parts gains OH.", "where_the_product's_search_began": "directly", "bonds_to_form": ["Si49–O81", "Si48–O82"], "bonds_to_break": ["O81–O82", "Si49–Si48"]}, "outcome": "No path for this step was found, so the barrier is unknown. The search ended thus: “The search with the potential found no path.” The product is the lowest that a separate search with the potential found, relaxed by DFT. One line along which DFT led the etchant did end with the step's bonds made and parted, though it gave no saddle that leads there. In r²SCAN+rVV10 its rough points rose by up to 0.87 eV, and its top lay at +0.77 eV from the reactants apart. So from that line's start the barrier is probably no higher than that rise.", "values": [{"quantity": "barrier", "definition": "No path was found.", "eV": null}, {"quantity": "reaction energy", "definition": "The energy of the surface after the step less that of the reactants apart. It's negative where the step releases energy.", "eV": {"r²SCAN+rVV10": -4.34, "HSE06-D3(BJ)": -4.17, "rev-vdW-DF2": -4.03, "RPBE": -3.35}, "agreement": "The slab's 3 methods with dispersion agree on the sign, and span 0.31 eV, or 7% of r²SCAN+rVV10's value. RPBE, without dispersion, has the same sign as r²SCAN+rVV10.", "zero_point_term_to_add_eV": {"r²SCAN+rVV10": 0.06}}], "states": {"about": "All of these are r²SCAN+rVV10's, unless a key names another method. An atom's number is its place in the cell, and a bonded neighbour is any atom within about 1.3 times the sum of the covalent radii, which at a saddle can be a mere contact. Energies count from the surface before the step, with any arriving gas far away. Stiff vibrations are the harmonic ones above 1300 cm⁻¹, of the atoms around the reacting bonds alone. A slab's gap and edges are those of the whole thin slab at its k-points, surface states and underside included, so they aren't the material's own. Those points omit Γ, so they can overstate even the slab's gap, and serve only to compare states. Where a molecule has no bound empty level, its LUMO is a state of its box. The dipole is the whole cell's, and is positive where its positive end is on top. Bader's charges are left out where their basins were doubtful, and on a slab with covalent bonds between like atoms, where their signs can mislead. Hirshfeld's are on another scale, and are usually several times smaller. ", "in_order": [{"state": "the surface before the step", "is": "a minimum", "lengths_Å": {"Si49–Si48": 2.38}, "stiff_vibrations_per_cm": [2151, 2153, 2159], "bonded_neighbours_Å": {"Si48": "Si36 2.36, Si49 2.38, Si56 2.38, Si33 2.41", "Si49": "H73 1.49, Si48 2.38, Si41 2.38, Si52 2.42"}, "hirshfeld_charges_e": {"Si48": 0.0, "Si49": 0.07}, "gap_eV": {"r²SCAN+rVV10": 1.65, "HSE06-D3(BJ)": 2.08}, "band_edges_from_the_vacuum_eV": {"r²SCAN+rVV10": {"highest_filled": -5.44, "lowest_empty": -3.79}, "HSE06-D3(BJ)": {"highest_filled": -5.67, "lowest_empty": -3.59}}, "dipole_e_Å": 0.04}, {"state": "the arriving gas", "is": "a molecule of H₂O₂", "lengths_Å": {"O81–O82": 1.45}, "stiff_vibrations_per_cm": [1326, 1430, 3721, 3733], "bonded_neighbours_Å": {"O81": "H83 0.97, O82 1.45", "O82": "H84 0.97, O81 1.45"}, "hirshfeld_charges_e": {"O81": -0.16, "O82": -0.16}, "homo_lumo_gap_eV": {"r²SCAN+rVV10": 5.91, "HSE06-D3(BJ)": 7.35}}, {"state": "the surface after the step", "is": "a minimum", "energy_eV": -4.34, "lengths_Å": {"Si49–O81": 1.68, "Si48–O82": 1.7, "O81–O82": 2.38, "Si49–Si48": 3.67}, "stiff_vibrations_per_cm": [1945, 2135, 2137, 3696, 3837], "bonded_neighbours_Å": {"Si48": "O82 1.70, Si56 2.35, Si36 2.36, Si33 2.38", "Si49": "H73 1.53, O81 1.68, O82 2.20, Si52 2.39, Si41 2.39", "O81": "H83 0.96, Si49 1.68", "O82": "H84 0.97, Si48 1.70, Si49 2.20"}, "hirshfeld_charges_e": {"Si48": 0.15, "Si49": 0.22, "O81": -0.29, "O82": -0.23}, "gap_eV": {"r²SCAN+rVV10": 1.8, "HSE06-D3(BJ)": 2.24}, "band_edges_from_the_vacuum_eV": {"r²SCAN+rVV10": {"highest_filled": -5.21, "lowest_empty": -3.41}, "HSE06-D3(BJ)": {"highest_filled": -5.47, "lowest_empty": -3.23}}, "dipole_e_Å": 0.19, "other_bonds_since_the_reactants": "Si49–O82 formed"}]}, "structures": {"about": "Positions in Å of the reacting groups and the atoms that hold them, with the vacuum along +z. The minima and saddles are r²SCAN+rVV10's. The slab is periodic in its plane, so two bonded atoms may be printed a cell apart.", "the surface before the step": "Si33 0.00 5.54 12.43; Si36 2.77 2.77 12.15; Si41 4.24 6.84 13.64; Si48 1.47 4.07 13.64; Si49 3.30 5.01 14.82; Si52 5.01 3.30 14.82; Si56 0.53 2.24 14.82; H73 2.95 5.37 16.23", "the surface after the step": "Si33 -0.07 5.53 12.35; Si36 2.80 2.81 12.19; Si41 4.34 6.87 13.74; Si48 1.28 3.99 13.56; Si49 4.12 5.27 15.50; Si52 5.15 3.20 14.91; Si56 0.45 2.15 14.78; H73 5.41 5.66 16.21; O81 3.09 5.45 16.82; O82 2.09 4.91 14.73; H83 3.57 5.72 17.61; H84 1.62 5.04 15.57"}, "run_times": ["search for the step's paths with the learned potential PET-MAD and D3(BJ), 2 runs (84 atoms): 1,037 to 5,592 s each on 16 vCPUs (AMD EPYC).", "starts for a second search with the learned potential PET-MAD and D3(BJ), 2 runs (84 atoms): 272 to 279 s each on 8 vCPUs (AMD EPYC).", "searches for saddles and their ends with a learned potential, and not DFT, 2 runs (84 atoms): 172 to 313 s each on one shared H100.", "search for the lowest product with the learned potential PET-MAD and D3(BJ) (84 atoms): 422 s on 16 vCPUs (AMD EPYC).", "single points of a molecule or a capped cluster in HSE06-D3(BJ), ωB97M-V, r²SCAN+rVV10, in a triple-zeta basis, in PySCF, 2 runs (4 to 25 atoms): 19 to 252 s each on 8 vCPUs (AMD EPYC, Intel Xeon).", "single points of a molecule or a capped cluster in HSE06-D3(BJ), ωB97M-V, r²SCAN+rVV10, in a triple-zeta basis, in PySCF, 3 runs (29 atoms): 327 to 376 s each on 16 vCPUs (AMD EPYC, Intel Xeon).", "search for open lines to the bond with the learned potential PET-MAD and D3(BJ) (84 atoms): 804 s on 16 vCPUs (AMD EPYC).", "search for an intact product with the learned potential PET-MAD and D3(BJ) (84 atoms): 386 s on 16 vCPUs (AMD EPYC)."]}